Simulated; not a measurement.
{"formula": "CsHgBr3", "space_group": "P3_121", "property": "Raman spectrum", "method": {"name": "harmonic modes at Γ, from force constants by displacements in r²SCAN+rVV10, and Born charges and Raman tensors by perturbation theory in r²SCAN, with Placzek's formula for a powder's areas at 532 nm and 300 K, off resonance", "program": "The DFT code, with our own scripts for the modes, their symmetries and their areas", "known_error": "In our tests on 40 insulators, half of 110 measured Raman lines were met within 1.4%, and nine in ten within 7%; the line of largest area was the one that is measured strongest in 8 of 10 crystals (whose spectra we took from memory), and no efficiency was set against a measured one."}, "notes": ["Strongest means of largest area. Widths aren't calculated, and a narrow line may stand taller.", "Only a few kinds of bond are examined in naming a mode's motion, so it may also stretch others.", "Polar modes are given at their transverse frequencies, with only the Raman area that is scattered within about 15 cm⁻¹ of those. Their longitudinal and oblique waves scatter at other frequencies, and are left out of the lines, the total and the shares.", "Stability away from Γ wasn't calculated.", "The values leave out spin–orbit coupling.", "The remaining notes are on the crystal's structure and ground state.", "The gap of a halide in r²SCAN+rVV10 is typically 25 to 35% too narrow, by our tests."], "caution": "Some of these results are doubtful; see the notes after them.", "structure": {"cell": {"a": 8, "c": 9.722}, "sites": [["Cs", "3a", 0.3018, 0, "1/3"], ["Hg", "3b", 0.3299, 0, "5/6"], ["Br", "3a", 0.7902, 0, "1/3"], ["Br", "6c", 0.2429, 0.7341, 0.0092]], "relaxed_in": "r²SCAN+rVV10", "starting_structure": "a calculated one from the Materials Cloud three-dimensional crystals database, as copied in the data set Massive Atomic Diversity"}, "values": {"lines_allowed_by_symmetry": 20, "strongest_line_cm-1": 141, "strongest_line_percent_of_area": 68, "strongest_line_efficiency_1e-9_per_cm_per_sr": 5000, "total_efficiency_1e-9_per_cm_per_sr": 7400, "lines": [{"frequency_cm-1": 23, "symmetry": "E", "area_percent_of_strongest": null, "kinetic_energy_and_motion": "Br 78%"}, {"frequency_cm-1": 25, "symmetry": "A1", "area_percent_of_strongest": null, "kinetic_energy_and_motion": "Cs 56%, Br 42%"}, {"frequency_cm-1": 27, "symmetry": "E", "area_percent_of_strongest": null, "kinetic_energy_and_motion": "Br 65%, Cs 25%"}, {"frequency_cm-1": 30, "symmetry": "E", "area_percent_of_strongest": null, "kinetic_energy_and_motion": "Cs 67%, Hg 24%"}, {"frequency_cm-1": 37, "symmetry": "A1", "area_percent_of_strongest": null, "kinetic_energy_and_motion": "Br 85%"}, {"frequency_cm-1": 37, "symmetry": "E", "area_percent_of_strongest": null, "kinetic_energy_and_motion": "Cs 51%, Br 27%, Hg 23%"}, {"frequency_cm-1": 42, "symmetry": "E", "area_percent_of_strongest": null, "kinetic_energy_and_motion": "Br 53%, Cs 45%"}, {"frequency_cm-1": 46, "symmetry": "A1", "area_percent_of_strongest": null, "kinetic_energy_and_motion": "Br 58%, Cs 40%"}, {"frequency_cm-1": 48, "symmetry": "E", "area_percent_of_strongest": null, "kinetic_energy_and_motion": "Br 41%, Hg 31%, Cs 28%"}, {"frequency_cm-1": 61, "symmetry": "E", "area_percent_of_strongest": 1, "kinetic_energy_and_motion": "Br 70%, Hg 19%"}, {"frequency_cm-1": 62, "symmetry": "E", "area_percent_of_strongest": "<1", "kinetic_energy_and_motion": "Br 79%, Hg 16%"}, {"frequency_cm-1": 65, "symmetry": "A1", "area_percent_of_strongest": 16, "kinetic_energy_and_motion": "Br 85%"}, {"frequency_cm-1": 70, "symmetry": "A1", "area_percent_of_strongest": 8, "kinetic_energy_and_motion": "Hg 69%, Br 30%"}, {"frequency_cm-1": 72, "symmetry": "E", "area_percent_of_strongest": "<1", "kinetic_energy_and_motion": "Hg 54%, Br 35%"}, {"frequency_cm-1": 72, "symmetry": "E", "area_percent_of_strongest": 2, "kinetic_energy_and_motion": "Br 68%, Hg 27%"}, {"frequency_cm-1": 76, "symmetry": "E", "area_percent_of_strongest": "<1", "kinetic_energy_and_motion": "Br 77%, Cs 20%"}, {"frequency_cm-1": 125, "symmetry": "E", "area_percent_of_strongest": 6, "kinetic_energy_and_motion": "Br 94%; stretches Hg–Br"}, {"frequency_cm-1": 141, "symmetry": "A1", "area_percent_of_strongest": 100, "kinetic_energy_and_motion": "Br 100%; stretches Hg–Br"}, {"frequency_cm-1": 178, "symmetry": "E", "area_percent_of_strongest": 13, "kinetic_energy_and_motion": "Br 97%; stretches Hg–Br"}, {"frequency_cm-1": 214, "symmetry": "E", "area_percent_of_strongest": "<1", "kinetic_energy_and_motion": "Br 65%, Hg 35%; stretches Hg–Br"}], "optical_modes_by_where_symmetry_allows_them": {"Raman": "6A1", "infrared": "8A2", "Raman and infrared": "14E"}, "mean_electronic_permittivity": 3.99}, "ground_state": {"method": "r²SCAN+rVV10", "program": "dft", "energy_above_hull_meV_per_atom": 0, "magnetic_order": "none"}, "notes_on_the_results": {"notes": ["Its lines under 50 cm⁻¹ aren't counted among the strongest, in the shares or in the efficiencies. They lie close to the laser's own line, and their areas go nearly as the inverse square of an unsure frequency. As calculated, and in percent of the strongest line above 50 cm⁻¹, those areas are 17 at 23, 35 at 25, under 1 at 27, under 1 at 30, 3 at 37, under 1 at 37, under 1 at 42, 14 at 46 and under 1 at 48 cm⁻¹.", "In the vibration at 141 cm⁻¹, with the largest move of an atom taken as 0.1 Å, the first-order changes of length include 0.00 to +0.10 Å for Hg–Br (2.54 to 2.82 Å long, and changing most at 2.54) and −0.03 to +0.02 Å for Cs–Br (3.70 to 4.22 Å long, and changing most at 3.80).", "For the three strongest lines above 50 cm⁻¹, the sites with at least 15% of the kinetic energy are: Br2 (99%) in the A1 line at 141 cm⁻¹; Br2 (73%) in the A1 line at 65 cm⁻¹; Br2 (71%) and Br1 (26%) in the E line at 178 cm⁻¹. An element's sites are numbered in the structure's order.", "With a least direct gap of only 1.80 eV in r²SCAN+rVV10, the Raman strengths are rough, and in our test a gap of 1.2 eV gave ZnO the wrong strongest line. They grow fast as a gap narrows, so any error in the gap shows in them, and a laser of 2.33 eV that is near the real gap, or above it, gives other strengths, by resonance."]}, "run_times": {"this_property": ["r²SCAN+rVV10 finite-difference Γ-point phonons with their ground state (15 atoms, 36 k-points): 93 s on 16 vCPUs (AMD EPYC).", "r²SCAN DFPT permittivity and Born charges with their ground state (15 atoms, 36 k-points, further k-points of its own for the field's response): 31 s on 16 vCPUs (AMD EPYC).", "r²SCAN DFPT Raman tensors and χ⁽²⁾ with their ground state (15 atoms, 3×3×3 k-mesh, 48-point k-mesh for the density and further k-points of its own for the field's response): 5.7 min on 16 vCPUs (AMD EPYC).", "Together these used 2.1 vCPU-hours."]}}